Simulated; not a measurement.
{"formula": "AlCrIrO6", "space_group": "P4_2nm", "property": "band gap and magnetic moments under pressure", "method": {"name": "r²SCAN+U (U = 1 eV on Cr), from cells of slightly less and more volume with the shape and atoms relaxed, at 0 K", "program": "dft", "known_error": "In our tests of r²SCAN on nine mostly stiff crystals without moments, the gap's dE/d ln V was on average 1.0 eV from the measured one and its dE/dP 7 meV per GPa, though a soft crystal's error per GPa can be many times that, and those tests say nothing of a magnet's slopes."}, "notes": ["The remaining notes are on the crystal's structure and ground state.", "With spin–orbit coupling a gap in r²SCAN+U is usually too narrow, so it needn't be nearer the real one than the gap without.", "The magnetic orders were compared without spin–orbit coupling, which is strong on Ir, and can change which is lowest.", "r²SCAN+U can choose the wrong magnetic order, or give one to a crystal that really has none."], "caution": "Some of these results are doubtful; see the notes after them.", "values": {"gap_slope_with_pressure_meV_per_GPa": -3.3, "gap_slope_with_log_volume_eV": 0.79, "least_direct_gap_slope_with_log_volume_eV": 0.76, "log_moment_slope_with_log_volume": 1.14, "hydrostatic_bulk_modulus_GPa": 241}, "structure": {"cell": {"a": 4.436, "c": 8.898}, "sites": [["Al", "2a", 0, 0, 0], ["Cr", "2a", 0, 0, 0.3324], ["Ir", "2a", 0, 0, 0.6674], ["O", "4c", 0.1949, 0.1949, 0.8372], ["O", "4c", 0.196, 0.196, 0.1636], ["O", "4c", 0.1998, 0.1998, 0.498]], "relaxed_in": "r²SCAN+U (U = 1 eV on Cr)", "starting_structure": "a calculated one from the Alexandria database"}, "ground_state": {"method": "r²SCAN+U", "program": "dft", "energy_above_hull_meV_per_atom": 15, "band_gap_eV": 0.21, "band_gap_with_spin_orbit_eV": 0.0, "magnetic_order": "antiferromagnetic"}, "notes_on_the_results": {"notes": ["With 1% less and more volume (steps of 0.01 in ln V), and the shape and atoms relaxed, in the same magnetic order, the pressure changes by +2.47 and −2.36 GPa, which is a bulk modulus of 241 GPa. Each 1% of volume changes a by 0.37% and c by 0.26%.", "The r²SCAN+U gap changes by −8 meV when squeezed and by +8 meV when stretched, so dE/d ln V is 0.79 eV and dE/dP is −3.3 meV per GPa.", "The least direct gap changes by −8 meV when squeezed and by +8 meV when stretched, so its dE/d ln V is 0.76 eV and its dE/dP is −3.1 meV per GPa.", "The integral of the spin density's size, which is 0.43 μB per atom, changes by −1.13% when squeezed and by +1.14% when stretched, so d ln m/d ln V is 1.14.", "A slope of under 1 eV in the volume is within the method's error, so even its sign is unsure.", "Spin–orbit coupling closes the gap in r²SCAN+U, so these values, which leave it out, may be far off.", "The remaining notes are on the crystal's structure and ground state.", "The crystal has moments on Ir, which has no U, and in our tests on such compounds so narrow a gap in r²SCAN+U was typically a seventh of HSE06's."]}, "run_times": {"this_property": ["r²SCAN+U relaxation in a fixed cell, 5 runs (36 atoms, 147 k-points, spin-polarised): from 29 s (1 step) to 56 s (5 steps) on 16 vCPUs (AMD EPYC), summing to 3.5 min.", "r²SCAN+U single point with band energies, 3 runs (36 atoms, 147 k-points, bands at 61 k-points, spin-polarised): 52 to 80 s each on 16 vCPUs (AMD EPYC), summing to 3.2 min.", "Together these used 1.8 vCPU-hours."]}}